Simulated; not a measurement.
{"formula": "Pd4InSb3", "space_group": "Imm2", "property": "relaxed structure and formation energy", "method": {"name": "r²SCAN", "program": "dft", "known_error": "On compounds other than oxides and halides in our tests, it missed measured formation enthalpies by 0.06 eV per atom and volumes by 1.6% on average. Its competing phases and elements may have used any of our builds. Put on one zero, their energies agreed within 0.13 meV per atom in nine of ten, but about one magnetic run in fifty ended in another state."}, "notes": ["A learned potential took the relaxation's first steps, and DFT finished it. No distortion of lower symmetry was looked for, except any that an order of spins or orbitals brings, so the crystal may be unstable against one.", "The values with spin–orbit coupling rest on a further run, with no atom moved. All the others leave it out.", "The hull is built from a list of measured and predicted phases of these elements, in the same method. Most of those were relaxed by a learned potential and then loosely by DFT, which in a few left the potential's cell as it was.", "In our tests the cohesive energies of 22 transition metals missed by 0.4 eV per atom on average, and a compound carries its elements' errors in proportion.", "The states at the Fermi level are averaged over about 0.1 eV.", "A label such as Pd1 counts that element's sites, in the structure's order.", "The formation energy is relative to fcc Pd (ferromagnetic in r²SCAN, unlike the real metal; the moments lower that metal by about 10 meV per Pd atom), tetragonal In and rhombohedral Sb.", "Our list of phases has no other structure of this formula, so none was compared."], "values": {"formation_energy_eV_per_atom": -0.476, "energy_above_hull_meV_per_atom": 0, "cohesive_energy_eV_per_atom": 3.78, "band_gap_eV": 0.0, "states_at_fermi_level_per_eV_per_atom": 0.38, "unenhanced_sommerfeld_coefficient_mJ_per_K2_per_mol_of_atoms": 0.89, "density_g_per_cm3": 9.23, "volume_Å3_per_atom": 20.36, "magnetic_order": "none", "formation_energy_with_spin_orbit_eV_per_atom": -0.469, "band_gap_with_spin_orbit_eV": 0.0, "states_at_fermi_level_with_spin_orbit_per_eV_per_atom": 0.38, "dimensions_of_bonding": 3, "is_polar": true, "nearest_neighbours_Å": {"Pd–Sb": 2.69, "Pd–In": 2.77}, "neighbours": {"Pd1": "5 Sb (2 at 2.71, 2 at 2.72 and 1 at 2.76 Å), 1 In at 2.81 Å and 2 Pd at 2.83 Å", "Pd2": "4 Sb (1 at 2.69, 1 at 2.72 and 2 at 2.78 Å), 2 In at 2.77 Å and 2 Pd at 2.83 and 2.89 Å", "In": "6 Pd (4 at 2.77 and 2 at 2.81 Å) [distorted trigonal prism]", "Sb1": "6 Pd (2 at 2.69 and 4 at 2.72 Å) [distorted trigonal prism]", "Sb2": "6 Pd at 2.71 to 2.78 Å"}, "shortest_distances_of_other_pairs_Å": {"Sb–Sb": 3.58, "In–Sb": 3.61}, "lowest_mixture_of_other_formulas": [{"formula": "Pd3InSb2", "space_group": "Cmcm", "share_of_atoms": 0.75, "formation_energy_eV_per_atom": -0.491, "structure_is_from": "Alexandria"}, {"formula": "PdSb", "space_group": "P6_3/mmc", "share_of_atoms": 0.25, "formation_energy_eV_per_atom": -0.429, "structure_is_from": "the Materials Project"}], "energy_above_that_mixture_meV_per_atom": 0}, "structure": {"cell": {"a": 4.09, "b": 11.369, "c": 7.004}, "sites": [["Pd", "4d", 0, 0.1244, 0], ["Pd", "4d", 0, 0.3728, 0.0172], ["In", "2a", 0, 0, 0.3473], ["Sb", "2b", 0, 0.5, 0.3415], ["Sb", "4d", 0, 0.2609, 0.6741]], "relaxed_in": "r²SCAN", "before_relaxation": {"source": "a calculated one, made by putting other elements into a structure from the Materials Project or the Crystallography Open Database and relaxing it with the learned potential PET-OMat", "space_group": "Imm2", "cell": {"a": 4.169, "b": 11.296, "c": 7.109}, "sites": [["Pd", "4d", 0, 0.1246, 0], ["Pd", "4d", 0, 0.3726, 0.0201], ["In", "2a", 0, 0, 0.3477], ["Sb", "2b", 0, 0.5, 0.3437], ["Sb", "4d", 0, 0.2622, 0.6756]]}}, "notes_on_the_results": {"notes": ["No lower state came from starting with parallel spins."]}, "run_times": {"relaxation_and_ground_state": ["The learned potential PET-MAD, first guess at the structure, which DFT may not use (8 atoms): 8 s on 4 vCPUs (AMD EPYC).", "r²SCAN single point, 5 runs (8 atoms): from 12 s (72 k-points, spin-polarised) to 35 s (189 k-points, spin-polarised, light settings) on 4 vCPUs, summing to 94 s.", "r²SCAN relaxation (8 atoms, 288 k-points, 6 steps): 71 s on 4 vCPUs (Intel Xeon Platinum 8488C).", "r²SCAN single point with band energies (8 atoms, 300 k-points, bands at 233 k-points): 30 s on 4 vCPUs (AMD EPYC 9R45).", "r²SCAN single point with density of states (8 atoms, 128 k-points, 1,024-point k-mesh for the density of states): 32 s on 4 vCPUs (Intel Xeon 6975P-C).", "r²SCAN+SOC single point with density of states (8 atoms, 128 k-points, 1,024-point k-mesh for the density of states): 1.8 min on 4 vCPUs (Intel Xeon 6975P-C).", "Together these used 23 vCPU-minutes."]}}